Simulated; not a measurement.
{"formula": "Fe2NiGaN", "space_group": "P4/mmm", "property": "magnetic ground state among collinear orders", "method": {"name": "r²SCAN", "program": "dft", "known_error": "On metals of V to Ni other than oxides and halides in our tests, it told rightly whether a magnet has a net moment or is an antiferromagnet in 82 of 96, made strong magnets' net moments 14% too large on average, and gave moments to 13 of 22 that have no magnetic order. Its competing phases and elements may have used any of our builds. Put on one zero, their energies agreed within 0.13 meV per atom in nine of ten, but about one magnetic run in fifty ended in another state."}, "notes": ["The moments are spins alone, and a site's is that within a sphere whose radius is about 0.4 of its atom's shortest bond.", "Plain r²SCAN's moments in the antiferromagnetic metals that we tested were about right where the measured ones are large, but 1 to 2 μB too high where those are about 2 μB or less. Plain r²SCAN also gives moments, small or large, to many metals that have no magnetic order."], "caution": "Some of these results are doubtful; see the notes after them.", "values": {"magnetic_order": "antiferromagnetic", "kind_of_order_is_decided_in_this_method": true, "net_moment_μB_per_formula_unit": 0.0, "site_moments_μB": {"Fe": [2.26, -2.26]}, "list_of_orders": [{"order": "the ground state's order (spins opposed in all of the Fe–Fe pairs at 2.66 Å, none of the bridged Fe–Fe pairs at 3.77 Å and none of the Fe–Fe pairs at 3.81 Å)", "energy_meV_per_magnetic_atom": -89}, {"order": "spins opposed in half of the Fe–Fe pairs at 2.66 Å, all of the bridged Fe–Fe pairs at 3.77 Å and all of the Fe–Fe pairs at 3.81 Å", "energy_meV_per_magnetic_atom": -36}, {"order": "spins opposed in half of the Fe–Fe pairs at 2.66 Å, all of the bridged Fe–Fe pairs at 3.77 Å and none of the Fe–Fe pairs at 3.81 Å", "energy_meV_per_magnetic_atom": -15.2}, {"order": "parallel spins", "energy_meV_per_magnetic_atom": 0}]}, "structure": {"cell": {"a": 3.805, "c": 3.76}, "sites": [["Fe", "2e", 0, 0.5, 0.5], ["Ni", "1a", 0, 0, 0], ["Ga", "1c", 0.5, 0.5, 0], ["N", "1b", 0, 0, 0.5]], "relaxed_in": "r²SCAN", "starting_structure": "a calculated one from the Alexandria database"}, "ground_state": {"method": "r²SCAN", "program": "dft", "energy_above_hull_meV_per_atom": 152}, "notes_on_the_results": {"notes": ["By their coarse meshes of k-points, the list's energies can be several meV off.", "Spins are opposed in all of the Fe–Fe pairs at 2.69 Å and in none at 3.76 Å. The spins form alternating (100) layers, 1.9 Å apart. The pairs that N bridges at over 140° are Fe–N–Fe at 3.80 Å (180°), all parallel.", "This is the lowest state found from 14 collinear starts. The list's distances and energies, per Fe, are from rougher runs with fewer k-points, on the structure relaxed from parallel spins. With the two compared states relaxed and with the full k-points, this state lies 95 meV per Fe below parallel spins. The list leaves out further states, from +28 up."]}}